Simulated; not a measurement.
{"formula": "La4N2Te2Se", "space_group": "C2/m", "property": "effective masses", "method": {"name": "r²SCAN+rVV10 without spin–orbit coupling or phonons, as the bare bands' conductivity masses, averaged over each edge's carriers at 300 K", "program": "The DFT code and BoltzTraP2 26.3.1", "known_error": "In our tests against HSE06 with spin–orbit coupling, r²SCAN's mean masses were 8% off for the electrons of 12 semiconductors and 13% off for the holes of nine, which were mostly too light."}, "notes": ["A carrier's mass is the harmonic mean over directions.", "The distance to the next band is the least at one k-point, among the states within 0.1 eV of the edge.", "Spin–orbit coupling on its heavy atoms can change the masses markedly.", "The remaining notes are on the crystal's structure and ground state.", "Without spin–orbit coupling, a narrow gap in r²SCAN+rVV10 of a compound of Sb, Te, Hg or Tl can be too wide as well as too narrow."], "structure": {"cell": {"a": 16.084, "b": 4.196, "c": 7.754, "beta": 110.34}, "sites": [["La", "4i", 0.2117, 0, 0.155], ["La", "4i", 0.4591, 0, 0.2396], ["N", "4i", 0.3265, 0, 0.0234], ["Te", "4i", 0.1318, 0, 0.5354], ["Se", "2a", 0, 0, 0]], "relaxed_in": "r²SCAN+rVV10", "starting_structure": "a calculated one from the Alexandria database"}, "values": {"electron_mass_mₑ": 0.85, "electron_masses_by_direction_mₑ": {"along b": 0.35, "at 3° from c": 2.0, "at 3° from the normal to the bc plane": 7.2}, "electron_density_of_states_mass_mₑ": 1.8, "effective_density_of_conduction_states_at_300_K_per_cm3": 6.2e+19, "conduction_bottom_at": "Γ", "distance_to_the_next_conduction_band_eV": 1.07, "hole_mass_mₑ": 0.66, "hole_masses_by_direction_mₑ": {"at 3° from the normal to the bc plane": 0.32, "at 3° from c": 0.83, "along b": 4.6}, "hole_density_of_states_mass_mₑ": 1.1, "effective_density_of_valence_states_at_300_K_per_cm3": 2.8e+19, "valence_top_at": "Γ", "distance_to_the_next_valence_band_eV": 0.23}, "ground_state": {"method": "r²SCAN+rVV10", "program": "dft", "energy_above_hull_meV_per_atom": 5, "magnetic_order": "none"}, "run_times": {"this_property": ["r²SCAN+rVV10 single point with band energies, 5 runs (9 atoms, 96 k-points): from 12 s (bands at 69 k-points) to 28 s (bands at 290 k-points) on 16 vCPUs (AMD EPYC), summing to 1.7 min.", "BoltzTraP2, band interpolation and Boltzmann transport (9 atoms, 4 bands, 580 irreducible k-points): 5 s on 4 vCPUs (Intel Xeon).", "Together these used 27 vCPU-minutes."]}}